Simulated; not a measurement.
{"formula": "CaRh2Al3", "space_group": "Cmcm", "property": "relaxed structure and formation energy", "method": {"name": "r²SCAN", "program": "dft", "known_error": "On alloys and other crystals with few anions or none in our tests, it missed measured formation enthalpies by 0.05 eV per atom and volumes by 1.5% on average. Its competing phases and elements may have used any of our builds. Put on one zero, their energies agreed within 0.13 meV per atom in nine of ten, but about one magnetic run in fifty ended in another state."}, "notes": ["A learned potential took the relaxation's first steps, and DFT finished it. No distortion of lower symmetry was looked for, except any that an order of spins or orbitals brings, so the crystal may be unstable against one.", "The hull is built from a list of measured and predicted phases of these elements, in the same method. Most of those were relaxed by a learned potential and then loosely by DFT, which in a few left the potential's cell as it was.", "In our tests the cohesive energies of 22 transition metals missed by 0.4 eV per atom on average, and a compound carries its elements' errors in proportion.", "The states at the Fermi level are averaged over about 0.1 eV.", "A label such as Al1 counts that element's sites, in the structure's order.", "The formation energy is relative to fcc Ca, fcc Rh and fcc Al.", "Our list of phases has no other structure of this formula, so none was compared."], "structure": {"cell": {"a": 9.858, "b": 7.878, "c": 5.587}, "sites": [["Ca", "4c", 0, 0.1474, 0.25], ["Rh", "8e", 0.2934, 0, 0], ["Al", "4c", 0, 0.5435, 0.25], ["Al", "8g", 0.1954, 0.7747, 0.25]], "relaxed_in": "r²SCAN", "before_relaxation": {"source": "a calculated one from the Alexandria database", "space_group": "Cmcm", "cell": {"a": 9.786, "b": 7.957, "c": 5.639}, "sites": [["Ca", "4c", 0, 0.144, 0.25], ["Rh", "8e", 0.2902, 0, 0], ["Al", "4c", 0, 0.537, 0.25], ["Al", "8g", 0.1921, 0.7741, 0.25]]}}, "values": {"formation_energy_eV_per_atom": -0.83, "energy_above_hull_meV_per_atom": 58, "cohesive_energy_eV_per_atom": 4.79, "band_gap_eV": 0.0, "states_at_fermi_level_per_eV_per_atom": 0.38, "unenhanced_sommerfeld_coefficient_mJ_per_K2_per_mol_of_atoms": 0.91, "density_g_per_cm3": 5.0, "volume_Å3_per_atom": 18.08, "magnetic_order": "none", "dimensions_of_bonding": 3, "is_polar": false, "nearest_neighbours_Å": {"Rh–Al": 2.46, "Ca–Al": 3.12}, "neighbours": {"Ca": "9 Al at 3.12 to 3.51 Å, 4 Rh at 3.42 Å and 2 Ca at 3.63 Å", "Rh": "6 Al (2 at 2.46, 2 at 2.49 and 2 at 2.58 Å), 2 Rh at 2.79 Å and 2 Ca at 3.42 Å", "Al1": "4 Rh at 2.49 Å, 4 Al (2 at 2.65 and 2 at 2.88 Å) and 1 Ca at 3.12 Å", "Al2": "4 Rh (2 at 2.46 and 2 at 2.58 Å), 3 Al (1 at 2.65 and 2 at 3.02 Å) and 4 Ca (1 at 3.17, 2 at 3.45 and 1 at 3.51 Å)"}, "lowest_mixture_of_other_formulas": [{"formula": "RhAl", "space_group": "Pm-3m", "share_of_atoms": 0.5, "formation_energy_eV_per_atom": -1.167, "structure_is_from": "the Materials Project"}, {"formula": "Ca2RhAl3", "space_group": "P6_3/mmc", "share_of_atoms": 0.5, "formation_energy_eV_per_atom": -0.609, "structure_is_from": "OQMD"}], "energy_above_that_mixture_meV_per_atom": 58}, "notes_on_the_results": {"notes": ["No lower state came from starting with parallel or opposed spins."]}, "run_times": {"relaxation_and_ground_state": ["The learned potential PET-MAD, first guess at the structure, which DFT may not use (12 atoms): 14 s on 4 vCPUs (AMD EPYC).", "r²SCAN single point, 8 runs (12 atoms): from 10 s (48 k-points, spin-polarised) to 27 s (160 k-points, spin-polarised, light settings) on 4 vCPUs (AMD EPYC), summing to 2.4 min.", "r²SCAN single point, 4 runs: from 9 s (12 atoms, 420 k-points) to 18 s (24 atoms, 96 k-points, spin-polarised, light settings) on 16 vCPUs (AMD EPYC), summing to 51 s.", "r²SCAN relaxation (12 atoms, 180 k-points, 6 steps): 12 s on 16 vCPUs (AMD EPYC).", "r²SCAN single point with band energies (12 atoms, 200 k-points, bands at 197 k-points): 10 s on 16 vCPUs (AMD EPYC).", "Together these used 30 vCPU-minutes."]}}